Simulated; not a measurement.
{"formula": "Sr3SbBO3", "space_group": "P6_3/mmc", "property": "point defect", "of": {"defect": "La on Sr's site", "site": ["Sr", "2b", 0, 0, 0.25]}, "method": {"name": "HSE06 supercell at one k-point, with the atoms held where r²SCAN left them after a search in PBEsol, and corrected for its size", "program": "VASP 6.6.1, with our DFT code for the band gap and the permittivities, and pydefect 0.10.1 for the correction"}, "notes": ["Charges from +1 to −1 were calculated, in a supercell of 64 atoms whose images lie 10.7 Å apart. There, at one mean-value k-point, away from Γ, VASP relaxed eleven defect structures with PBEsol, and then, with r²SCAN, the best at each charge that the defect held. A relaxation stops, often at its first step in the second functional, once it is predicted to gain under 4 meV more in the first or 8 meV in the second, and that gain is counted. One that runs out of steps may have up to 50 meV left. The size correction (after Kumagai and Oba) uses a static permittivity of 10.4 to 11.3 by axis. Of two sites it is on the one that is lowest at a charge of +1, by 0.19 eV in PBEsol. Its other charges were started only there, and on another site its levels may differ.", "Where La has a partly filled d or f shell, its levels are less sure, since its structures and spins come from semilocal functionals, and a hybrid too can misplace such a shell.", "Only the nearest neighbours are listed, so longer bonds may be left out.", "The remaining notes are on the crystal's structure and ground state.", "The gap in r²SCAN is typically 20 to 30% too narrow, by our tests.", "With spin–orbit coupling a gap in r²SCAN is usually too narrow, so it needn't be nearer the real one than the gap without."], "caution": "Some of these results are doubtful; see the notes after them.", "values": {"host_band_gap_eV": 2.93, "stable_charges": null, "transition_levels": [{"charges": "+1/0", "above_valence_band_eV": null, "below_conduction_band_eV": null}]}, "structure": {"cell": {"a": 5.344, "c": 13.673}, "sites": [["Sr", "2b", 0, 0, 0.25], ["Sr", "4f", "1/3", "2/3", 0.6112], ["Sb", "2a", 0, 0, 0], ["B", "2c", "1/3", "2/3", 0.25], ["O", "6h", 0.4829, 0.9658, 0.25]], "relaxed_in": "r²SCAN", "starting_structure": "a calculated one, made by putting other elements into a structure from the Materials Project or the Crystallography Open Database and relaxing it with the learned potential PET-OMat"}, "ground_state": {"method": "r²SCAN", "program": "our DFT code", "energy_above_hull_meV_per_atom": 0, "magnetic_order": "none"}, "notes_on_the_results": {"notes": ["VASP then ran HSE06 on four of the defect's structures and on the perfect cell, with the atoms held. Those are the states that were stable in r²SCAN or might become so, with any other spin that lay lowest in PBEsol but that neither of the two could hold, and the hybrid hasn't tested any other charge. The valence-band top is the perfect cell's highest level, moved by r²SCAN's step from its k-point to the true top, and the gap of 2.9 eV is HSE06's by our DFT code. These values leave out spin–orbit coupling, which narrows the ground state's gap by 0.15 eV.", "The study in r²SCAN has these doubts. At a charge of 0 the electron settles on La, whose empty 4f levels r²SCAN puts too low, so that charge's energy and levels aren't settled. The hybrid ran only on its structures, so a level beside a charge of 0 isn't settled here either.", "As the Fermi level rises through the gap, the defect's charge seems to go from +1 to 0. (+1/0) isn't settled: at a charge of 0, the study in r²SCAN, with self-interaction taken out, traps its electron, and the hybrid binds it less than that study does, and by under 0.6 eV if at all, on a structure from that study. Whatever that state's energy, the charges +1 and −1 cross 2.92 eV above the valence-band top and 0.00 eV below the conduction-band bottom, so the donor level is at least that deep. It isn't known whether the defect can turn negative.", "Counting from the valence-band top, the study from r²SCAN's energies, in the same gap, has (+1/0) at 2.36 eV. That study's energy at a charge of 0 isn't plain r²SCAN's, whose self-interaction tends to spread a carrier. The trapped electron's energy is taken from its orbital, as calculated in the same structure without that carrier. Not all of that study's levels are settled.", "At a charge of +1, it has 6 O at 2.62 Å, 3 B at 3.06 Å and 2 Sb at 3.36 Å, where Sr had 6 O at 2.68 Å, 3 B at 3.09 Å and 2 Sb at 3.42 Å.", "With self-interaction taken out, the study in r²SCAN traps an electron 0.57 eV from the conduction-band bottom, at a charge of 0. Methods can differ by half an eV or more on such a carrier, even on one structure.", "These further numbers aren't settled. A state at a charge of 0 isn't counted, since a carrier is bound less than in r²SCAN with its self-interaction taken out. If it is counted, then by HSE06's own states, at +1, 0 and −1, (+1/0) lies 0.27 eV below the conduction-band bottom.", "No starting structure put a second electron into the first one's distortion, so a state with two may lie lower than any here, which would deepen its level or add one.", "HSE06 often makes so wide a gap too narrow, by a few tenths of an eV or, in the widest, by over 2 eV, so levels may lie further from one edge or both than is given, and one just inside the true gap may be missed."], "on_the_method": {"known_error": "Twenty donors' levels were 0.13 eV from measured ones on average, but the eight deeper than 0.1 eV were 0.3 off and the worst 1.2."}}, "run_times": {"this_property": ["Our DFT code, r²SCAN single point (16 atoms, 50 k-points): 6 s on 4 vCPUs (AMD EPYC 9R45).", "Our DFT code, HSE06 single point with band energies (16 atoms, 50 k-points, bands at 3 k-points): 56 s on 16 vCPUs (AMD EPYC).", "Our DFT code, r²SCAN single point with band energies (16 atoms, 108 k-points, bands at 4 k-points): 11 s on 4 vCPUs (Intel Xeon Platinum 8375C).", "Our DFT code, r²SCAN DFPT Γ-point phonons, permittivity and Born charges with their ground state (16 atoms, 50 k-points, further k-points of its own for the field's response): 5.2 min on 4 vCPUs (Intel Xeon Platinum 8175M).", "pydefect, finite-size charge corrections, 18 runs: 2 to 5 s each on 4 vCPUs, summing to 47 s.", "Its runs, timed or not, include those on the perfect crystal, and the semilocal search for the defect's structures."]}}